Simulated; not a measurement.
{"formula": "EuBi3O4Br4", "space_group": "P4mm", "property": "relaxed structure and formation energy", "method": {"name": "r²SCAN+rVV10", "program": "dft", "known_error": "On layered crystals in our tests, it missed measured formation enthalpies by 0.08 eV per atom and volumes by 1.9% on average. Its competing phases and elements may have used any of our builds. Put on one zero, their energies agreed within 0.13 meV per atom in nine of ten, but about one magnetic run in fifty ended in another state."}, "notes": ["A learned potential took the relaxation's first steps, and DFT finished it. No distortion of lower symmetry was looked for, except any that an order of spins or orbitals brings, so the crystal may be unstable against one.", "The values with spin–orbit coupling rest on a further run, with no atom moved and the spins started along c. All the others leave it out. In our tests on four compounds of Pb, formation energies lay 0.12 eV per atom below measured enthalpies on average without the coupling, and 0.03 below with it.", "The hull is built from a list of measured and predicted phases of these elements, in the same method. Most of those were relaxed by a learned potential and then loosely by DFT, which in a few left the potential's cell as it was.", "Without spin–orbit coupling, which lowers free atoms of Tl, Pb, Bi and Po, the cohesive energy is too high.", "The states at the Fermi level are averaged over about 0.1 eV.", "A label such as Bi1 counts that element's sites, in the structure's order.", "Our list of phases has no other structure of this formula, so none was compared.", "r²SCAN can make the volume of a compound of divalent Eu 5% too small. It also binds trivalent Eu too weakly, by about 0.6 eV for each Eu atom beyond its usual error, in our test against measurement."], "caution": "Some of these results are doubtful; see the notes after them.", "values": {"formation_energy_eV_per_atom": -1.654, "energy_above_hull_meV_per_atom": 3, "cohesive_energy_eV_per_atom": 3.93, "band_gap_eV": 0.0, "states_at_fermi_level_per_eV_per_atom": 0.22, "unenhanced_sommerfeld_coefficient_mJ_per_K2_per_mol_of_atoms": 0.52, "density_g_per_cm3": 7.76, "volume_Å3_per_atom": 20.72, "magnetic_order": "ferromagnetic", "kind_of_order_is_decided_in_this_method": false, "net_moment_μB_per_formula_unit": 6.0, "formation_energy_with_spin_orbit_eV_per_atom": -1.542, "band_gap_with_spin_orbit_eV": 0.0, "states_at_fermi_level_with_spin_orbit_per_eV_per_atom": 0.24, "dimensions_of_bonding": 2, "is_polar": true, "nearest_neighbours_Å": {"Bi–O": 2.3, "Eu–O": 2.31, "Bi–Br": 3.16, "Eu–Br": 3.16}, "neighbours": {"Eu": "4 O at 2.31 Å, 6 Br (4 at 3.16, 1 at 4.03 and 1 at 4.05 Å), 4 Bi at 3.69 Å and 4 Eu at 3.92 Å", "Bi1 and Bi3": "4 O at 2.31 to 2.33 Å and 4 Br at 3.16 to 3.19 Å [BiO₄Br₄ square antiprism]", "Bi2": "4 O at 2.30 Å and 4 Br at 3.21 Å", "O1": "2 Bi at 2.30 Å and 2 Eu at 2.31 Å", "O2": "4 Bi (2 at 2.31 and 2 at 2.33 Å)", "Br1": "4 Bi at 3.21 Å", "Br2": "4 Bi at 3.19 Å and 1 Eu at 4.03 Å", "Br3": "4 Bi at 3.16 Å", "Br4": "4 Eu at 3.16 Å"}, "shortest_distances_of_other_pairs_Å": {"Bi–Bi": 3.73}, "lowest_mixture_of_other_formulas": [{"formula": "BiOBr", "space_group": "P4/nmm", "share_of_atoms": 0.75, "formation_energy_eV_per_atom": -1.293, "structure_is_from": "the Materials Project"}, {"formula": "EuOBr", "space_group": "P4/nmm", "share_of_atoms": 0.25, "formation_energy_eV_per_atom": -2.749, "structure_is_from": "the Materials Project"}], "energy_above_that_mixture_meV_per_atom": 3}, "structure": {"cell": {"a": 3.915, "c": 16.222}, "sites": [["Eu", "1a", 0, 0, 0], ["Bi", "1a", 0, 0, 0.5006], ["Bi", "1b", 0.5, 0.5, 0.1503], ["Bi", "1b", 0.5, 0.5, 0.6543], ["O", "2c", 0.5, 0, 0.0759], ["O", "2c", 0.5, 0, 0.5783], ["Br", "1a", 0, 0, 0.25], ["Br", "1a", 0, 0, 0.7515], ["Br", "1b", 0.5, 0.5, 0.407], ["Br", "1b", 0.5, 0.5, 0.9065]], "relaxed_in": "r²SCAN+rVV10", "before_relaxation": {"source": "a calculated one, made by putting other elements into a structure from the Materials Project or the Crystallography Open Database and relaxing it with the learned potential PET-OMat", "space_group": "P4mm", "cell": {"a": 3.95, "c": 18.265}, "sites": [["Eu", "1a", 0, 0, 0], ["Bi", "1a", 0, 0, 0.4892], ["Bi", "1b", 0.5, 0.5, 0.135], ["Bi", "1b", 0.5, 0.5, 0.6285], ["O", "2c", 0.5, 0, 0.0681], ["O", "2c", 0.5, 0, 0.5598], ["Br", "1a", 0, 0, 0.2288], ["Br", "1a", 0, 0, 0.7173], ["Br", "1b", 0.5, 0.5, 0.4042], ["Br", "1b", 0.5, 0.5, 0.91]]}}, "notes_on_the_results": {"notes": ["The crystal's relaxation moved far from the starting structure.", "Through its 4 O and 6 Br, Eu shares faces with 4 Eu and 4 Bi, and corners with 4 Eu and 4 Bi. Through its 4 O and 4 Br, Bi1 shares faces with 4 Bi, edges with 4 Bi, and corners with 4 Bi. Through its 4 O and 4 Br, Bi2 shares faces with 4 Eu and 4 Bi, and corners with 4 Bi. Through its 4 O and 4 Br, Bi3 shares faces with 4 Bi, edges with 4 Bi, and corners with 4 Eu and 4 Bi.", "The strongest bonds, judged by their lengths, form layers, and the shortest contact between those is Br–Br at 3.74 Å.", "The formation energy is relative to distorted bcc Eu (antiferromagnetic in r²SCAN+rVV10), rhombohedral Bi, O₂ molecules and solid Br₂.", "Its Eu has a moment of about 6 μB, which marks it as trivalent, or nearly so. The real trivalent ion has no moment in its ground state, since its orbital moment, which is left out here, cancels its spin. r²SCAN+rVV10 also puts its one empty majority-spin 4f level at or just above the Fermi level, which closes any real gap or makes it far too narrow.", "The magnetic order is undecided, since the lowest states are too close to rank with confidence.", "Its Fermi level lies about 0.4 eV below a gap of about 1.9 eV, with 1 hole between them for every 12 atoms. r²SCAN puts europium's filled 4f states too high, which often closes a gap, and then makes its magnetic order unreliable. In that functional the crystal's electrons nearly fill whole bands, so the real one may well be a semiconductor.", "r²SCAN+rVV10 can choose the wrong magnetic order in a metal."]}, "run_times": {"relaxation_and_ground_state": ["r²SCAN+rVV10 single point, 10 runs (12 atoms, spin-polarised): from 28 s (72 k-points, light settings) to 64 s (100 k-points, light settings) on 4 vCPUs (Intel Xeon), summing to 7.3 min.", "r²SCAN+rVV10 single point, 12 runs (spin-polarised, light settings): from 8 s (12 atoms, 144 k-points) to 34 s (48 atoms, 32 k-points) on 16 vCPUs, summing to 3.9 min.", "r²SCAN+rVV10 relaxation, 5 runs (spin-polarised): from 25 s (12 atoms, 196 k-points, 2 steps) to 90 s (24 atoms, 196 k-points, 2 steps) on 16 vCPUs (Intel Xeon), summing to 4.0 min.", "r²SCAN+rVV10 single point with band energies, 2 runs (12 atoms, 392 k-points, spin-polarised): 29 s (bands at 13 k-points) and 40 s (bands at 111 k-points) on 16 vCPUs (Intel Xeon).", "r²SCAN+rVV10 single point with density of states (12 atoms, 98 k-points, 784-point k-mesh for the density of states, spin-polarised): 34 s on 16 vCPUs (Intel Xeon).", "r²SCAN+rVV10+SOC single point with density of states (12 atoms, 98 k-points, 784-point k-mesh for the density of states): 90 s on 16 vCPUs (Intel Xeon).", "Together these used 3.4 vCPU-hours."]}}